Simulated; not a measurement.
{"formula": "MgFeSiO4", "space_group": "Pnma", "property": "lattice thermal conductivity", "of": {"temperature_K": 300}, "method": {"name": "the phonons' Boltzmann equation with three-phonon, four-phonon and isotope scattering but none by spins, and wave-like tunnelling between branches, on forces from r²SCAN+U", "program": "The DFT code, phono3py 4.13 and FourPhonon 1.3, with our own scripts for the force constants", "known_error": "In our test of r²SCAN near 300 K on 44 crystals that are bonded in three dimensions, it lay typically 13% above single crystals' measured values and 50% above polycrystals', and one in ten was off by a factor of 2. None of those was a metal or a magnet, or held hydrogen."}, "notes": ["The crystal is taken as perfectly ordered, and any mixing of its elements on one kind of site, as in a solid solution, would usually lower the conductivity, and greatly if their masses differ widely.", "The conductivity is a mean over directions, for the perfect lattice as it is at 0 K, whether or not that survives to this temperature.", "The force constants were fitted to the forces in 50 randomly displaced supercells, with Born charges found by perturbation theory with PBEsol+U, on the crystal as relaxed in that, with a U of 3.5 eV on Fe.", "The forces are those of the antiferromagnetic state that was calculated, at 0 K. Heat that the spins carry is left out, and so is their scattering of phonons. That scattering would lower the lattice's part, above all where the spins are disordered. In our test at 300 K, MnF₂, MnO and MnTe, and NiO and Fe₂O₃ with a U, came out at 0.7 to 1.4 times their measured conductivities, but Cr₂O₃ at 3.4 times.", "The strongest bonds set the cubic forces' share, which says little of a loosely held atom.", "The carriers' medians are weighted by the heat that each mode carries, and that of the free path needn't be the product of the other two. These medians follow whichever modes still carry the heat, so more scattering can raise them.", "Branches are counted from the lowest at each wavevector.", "The phonons' mesh has 189 wavevectors, and a listed mode's share of the heat is that of all its equivalent wavevectors together. The modes nearest Γ also stand for the longer waves that the mesh misses, so their shares, and those of the lowest frequencies, depend on the mesh.", "Tunnelling between branches is in the conductivity, and is left out of the shares of the heat and of the medians.", "An element's sites are numbered in the order in which the structure lists them.", "The heat capacity and the diffusivity too are the vibrations' alone.", "Wavevectors q are in the reciprocal axes of the conventional cell.", "The remaining notes are on the crystal's structure and ground state.", "In our tests on oxides, the gap in r²SCAN with a U missed measured ones by 0.5 eV on average, and was about as often too wide as too narrow.", "r²SCAN+U can choose the wrong magnetic order, or give one to a crystal that really has none."], "structure": {"cell": {"a": 10.32, "b": 5.982, "c": 4.832}, "sites": [["Mg", "4c", 0.2226, 0.25, 0.4939], ["Fe", "4a", 0, 0, 0], ["Si", "4c", 0.4017, 0.25, 0.9301], ["O", "4c", 0.0498, 0.25, 0.7014], ["O", "4c", 0.4024, 0.25, 0.2672], ["O", "8d", 0.1676, 0.5342, 0.285]], "relaxed_in": "r²SCAN+U (U = 2.5 eV on Fe)", "starting_structure": "a calculated one from the Materials Project"}, "values": {"conductivity_W_per_m_K": 6.6, "conductivity_by_axis_W_per_m_K": {"a": 4.5, "b": 7.3, "c": 7.9}, "isotopically_pure_conductivity_W_per_m_K": 6.7, "conductivity_in_100_nm_grains_W_per_m_K": 4.6, "conductivity_by_axis_within_one_100_nm_grain_W_per_m_K": {"a": 3.1, "b": 5.3, "c": 5.4}, "frequency_below_which_heat_is_carried_in_100_nm_grains_cm-1": {"50%": 99, "90%": 259}, "percent_of_heat_by_the_lowest_three_branches_in_100_nm_grains": 57, "lattice_thermal_diffusivity_mm2_per_s": 2.4, "isochoric_heat_capacity_MJ_per_m3_K": 2.72, "heat_carriers": {"median_free_path_nm": 36, "median_speed_km_per_s": 3.9, "median_lifetime_ps": 8.1, "percent_of_heat_capacity_that_carries_half_the_heat": 0.71}, "frequency_below_which_heat_is_carried_cm-1": {"50%": 76, "90%": 210}, "percent_of_heat_by_frequency_cm-1": {"0 to 100": 64, "100 to 150": 19, "150 to 200": 5, "200 to 250": 4, "250 to 300": 2, "300 to 350": 1, "over 350": 4}, "percent_of_heat_by_branch": {"1": 20, "2": 30, "3": 17, "4": 7, "5": 4, "6": 1, "7 to 84": 20}, "modes_that_carry_the_most_heat": [{"branch": 3, "at": "q = (0, 0, 1/9)", "equivalent_wavevectors": 2, "frequency_cm-1": 68, "speed_km_per_s": 8.7, "lifetime_ps": 25, "percent_of_heat": 6.6}, {"branch": 2, "at": "q = (1/3, 0, 1/9)", "equivalent_wavevectors": 4, "frequency_cm-1": 59, "speed_km_per_s": 4.2, "lifetime_ps": 35, "percent_of_heat": 5.3}, {"branch": 2, "at": "q = (0, 1/7, 1/9)", "equivalent_wavevectors": 4, "frequency_cm-1": 51, "speed_km_per_s": 4.5, "lifetime_ps": 38, "percent_of_heat": 5.2}, {"branch": 3, "at": "q = (0, 1/7, 0)", "equivalent_wavevectors": 2, "frequency_cm-1": 60, "speed_km_per_s": 7.2, "lifetime_ps": 21, "percent_of_heat": 4.1}, {"branch": 1, "at": "q = (1/3, 1/7, 1/9)", "equivalent_wavevectors": 8, "frequency_cm-1": 60, "speed_km_per_s": 3.8, "lifetime_ps": 12, "percent_of_heat": 2.6}, {"branch": 4, "at": "q = (1/3, 0, 0)", "equivalent_wavevectors": 2, "frequency_cm-1": 75, "speed_km_per_s": 6.5, "lifetime_ps": 11, "percent_of_heat": 2.6}, {"branch": 2, "at": "q = (1/3, 1/7, 1/9)", "equivalent_wavevectors": 8, "frequency_cm-1": 68, "speed_km_per_s": 4.0, "lifetime_ps": 11, "percent_of_heat": 2.5}, {"branch": 3, "at": "q = (0, 1/7, 1/9)", "equivalent_wavevectors": 4, "frequency_cm-1": 84, "speed_km_per_s": 7.4, "lifetime_ps": 6.8, "percent_of_heat": 2.5}], "heat_capacity_weighted_anharmonic_linewidth_percent_of_frequency": 2.1, "cubic_forces_at_classical_thermal_displacements_percent_of_harmonic": 14, "four_phonon_percent_of_heat_carrying_phonons_scattering": 5, "tunnelling_percent_of_conductivity": 8}, "ground_state": {"method": "r²SCAN+U", "program": "dft", "energy_above_hull_meV_per_atom": 2, "magnetic_order": "antiferromagnetic"}, "notes_on_the_results": {"notes": ["The conductivity would be 5% higher without four-phonon scattering, and unchanged in the relaxation-time approximation.", "Our own correction for the longest sound waves, which phono3py's mesh samples poorly, gives 16% of the conductivity.", "The grains' walls are taken to scatter every phonon. The conductivity in grains includes 0.52 W/(m K) of tunnelling, which was calculated again with the walls' scattering added to the modes' widths. The values by axis within one grain include tunnelling.", "Tunnelling isn't calculated again for the mean values without four-phonon scattering and with one isotope of each element, but is held at 0.51 W/(m K).", "By the fitted force constants, the lowest optical mode at Γ is 82 cm⁻¹, moving the atoms mostly along b, with 58% of its kinetic energy on Fe, 24% on O (13% on O3) and 11% on Si; and the lowest mode of the waves that double the cell, at q = (1/2, 0, 0), is 59 cm⁻¹, moving the atoms mostly along b, with 41% of its kinetic energy on Fe, 34% on O (17% on O3), 15% on Si and 11% on Mg. A mode can be low because its atoms are heavy, so these shares needn't show which atom is held most loosely.", "A separate calculation of its harmonic spectrum, by frozen waves, found no imaginary mode at its own wavevectors."]}, "run_times": {"this_property": ["Drawing of randomly displaced supercells: 3 s on 4 vCPUs (AMD EPYC).", "r²SCAN+U single point, 54 runs (spin-polarised): from 42 s (112 atoms, 4 k-points) to 8.2 min (140 atoms, 4 k-points) on 16 vCPUs, summing to 2.0 h.", "PBEsol+U single point, 2 runs (28 atoms, 36 k-points, spin-polarised): 15 to 56 s each on 4 vCPUs (Intel Xeon).", "PBEsol+U single point (28 atoms, 140 k-points, spin-polarised): 35 s on 16 vCPUs (Intel Xeon).", "PBEsol+U search for the lowest filling of the orbitals (28 atoms, 8 k-points, spin-polarised, light settings): 54 s on 4 vCPUs (Intel Xeon).", "PBEsol+U relaxation (28 atoms, 36 k-points, spin-polarised, 5 steps): 31 s on 16 vCPUs (Intel Xeon).", "PBEsol+U single point with band energies, 2 runs (28 atoms, 140 k-points, spin-polarised): 24 s (bands at 5 k-points) and 84 s (bands at 92 k-points) on 16 vCPUs (Intel Xeon).", "PBEsol+U DFPT permittivity and Born charges with their ground state (28 atoms, 36 k-points, further k-points of its own for the field's response, spin-polarised): 5.1 min on 16 vCPUs (Intel Xeon).", "phono3py and FourPhonon, phonon Boltzmann transport with three-phonon scattering and randomly sampled four-phonon processes, after a fit of force constants to given forces (28 atoms, 189 three-phonon q-points): 5.4 min on 16 vCPUs (AMD EPYC).", "Together these used 35 vCPU-hours."]}}